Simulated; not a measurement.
{"series": "Guests making the same hops into vacancies of amorphous TaB₂, in which only the guest changes", "guest": "W", "host": "amorphous TaB₂", "what": "One W atom on a site of Ta, hopping into a vacancy of that site's element beside it. A real glass needn't diffuse by vacancies, which can close up, above all when it's warm.", "method": "Plane-wave PAW DFT in our DFT code, in neutral cells at the host's own lattice, with a Gaussian smearing of 0.1 eV and no vibrational terms. r²SCAN relaxed the atoms to about 0.025 eV/Å, and ran climbing-image elastic bands to 0.06, at the one k-point (¼, ¼, ¼) and without the program's default test that a top has only one unstable direction. Its energies are single points with a search for lower electronic states, on a shifted 2×2×2 mesh, with a smooth cutoff centred on 510 eV, and are extrapolated to no smearing. PBEsol and RPBE have the same structures, scaled to the host's volume in that functional, with no relaxation or search of their own, so a very low barrier can come out negative. They start from r²SCAN's state, or for a foreign guest from V to Ni afresh, with a moment on it.", "search": "The learned potential PET-MAD-S 1.6 tried 24 random vacancies, each with up to three of its nearest like atoms. 24 stayed open at both ends of a hop with a barrier, and each took its easiest such hop. r²SCAN ran 12 of them for the host's own atom, and these are among those that it confirmed. So they aren't a fair sample of all its sites, and probably favour that atom over a guest. A guest starts from that atom's band. The potential also relaxed three bowed paths for it, and r²SCAN ran the lowest that went another way, if that was about as low. Other neighbours' hops, and the vacancy's way back round the guest, weren't tried.", "definitions": "The substitution energy is that of exchanging a host atom for the guest, with both elements as reservoirs. It and the binding count from any lower state to which the host relaxed once its atom was put back (host_settled_by_eV). A vacancy's formation energy is against its own element too. The binding is positive where the guest makes the vacancy cheaper to form. The barrier is the path's top over its start. The activation over the host's own atom is the guest's barrier, less that atom's on the same hop and less the binding. An element's reference is its crystal, relaxed in each functional: body-centred cubic W; body-centred cubic Ta. A rate is (kT/h) exp(−barrier/kT), with that prefactor assumed, for a guest that is already at the start. It ignores the hop back, and so is no rate of diffusion. Neighbours lie within 0.45 Å of the sum of the two covalent radii. Charges and volumes are Bader's, and are null where the program warned of unstable basins at or beside the guest, and for Be, whose charges proved erratic. Moments are Hirshfeld's, and in a host that is otherwise no magnet a small one on the cell alone may be an artefact. atoms_near lists those within 3.6 Å of the guest, by their x, y and z from it in Å. band is at the one k-point, and gives each image's distance of the guest from its start in Å, and its energy in eV. Of the other bands, an unfinished one was usually stopped as too high, so its top is no saddle, and one to no well ends under 0.05 eV below its top. band's_warnings are the program's own codes. estimated_change_at_a_relaxed_volume_eV comes from the pressures and the bulk modulus, and isn't included in any value.", "lab_check": "This sort of host hasn't been checked. In metallic glasses, changes between guests in the main method's mean activation over the host's own atom missed those in measured activation energies of diffusion by 105% of their size.", "known_errors": "Sites differ, and one guest's barriers in one host scatter by a median 60% of their mean. A missed path leaves a barrier too high. Twice as many bowed paths from another seed moved 48 barriers by a mean of 0.000 eV (0.0% of their mean size). Going from the one k-point to the mesh moved 1309 barriers of voids and vacancies by a mean of 0.05 eV (5% of their mean size), and a 3×3×3 mesh then moved 16 voids' barriers by a mean of 0.02 eV (1% of their mean size). VASP's r²SCAN, on the same structures, differed from 23 barriers by a mean of 0.005 eV (0.5% of their mean size). The test of a top's order left 13 voids' barriers unchanged, 12 of them in metallic glasses. Three more, in trial cells of nitrides, gave no comparison, as the repeat found a lower start. No larger cell was tried.", "the_host": {"cells": "3 periodic cells with no surface, chosen from four or five for a low energy and no strong Bragg peak, though so small a cell can be partly ordered or demixed. Learned potentials quenched them from the melt (NEP89, under 1 GPa, at about 40 K/ps). The learned PET-MAD-S 1.6 annealed each briefly and kept whichever of 520 or more local disturbances, swaps of unlike atoms among them, lowered it, and r²SCAN relaxed it to about zero stress. Such a glass can still settle further, and a deposited film can be more porous, less pure or crystalline.", "atoms_in_a_cell": {"B": 80, "Ta": 40}, "in_r²SCAN_without_spin": {"density_g_cm3": 11.28, "one_cell's_rough_bulk_modulus_GPa": 250, "states_at_the_Fermi_level_per_eV_and_atom": 0.24, "mean_Bader_charges_e": {"B": -0.72, "Ta": 1.44}}}, "over_the_hops": {"on_Ta_sites": {"substitution_energy_eV": {"count": 4, "mean": {"r²SCAN": 1.18, "PBEsol": 1.07, "RPBE": 1.05}, "r²SCAN's_range": [0.72, 1.41], "r²SCAN's_standard_error": 0.16, "methods'_agreement_beyond_0.05_eV": {"on_each_member's_sign": {"agree": 4, "disagree": 0}, "on_each_pair's_order": {"agree": 5, "disagree": 0, "too_close_to_tell": 1}}}, "binding_to_the_vacancy_eV": {"count": 4, "mean": {"r²SCAN": -0.05, "PBEsol": -0.03, "RPBE": -0.05}, "r²SCAN's_range": [-0.28, 0.16], "r²SCAN's_standard_error": 0.1, "methods'_agreement_beyond_0.05_eV": {"on_each_member's_sign": {"agree": 4, "disagree": 0}, "on_each_pair's_order": {"agree": 6, "disagree": 0}}}, "barrier_eV": {"count": 4, "mean": {"r²SCAN": 1.77, "PBEsol": 1.83, "RPBE": 1.7}, "r²SCAN's_range": [1.61, 2.23], "r²SCAN's_standard_error": 0.15, "methods'_agreement_beyond_0.05_eV": {"on_each_member's_sign": {"agree": 4, "disagree": 0}, "on_each_pair's_order": {"agree": 3, "disagree": 0, "too_close_to_tell": 3}}}, "activation_over_the_host's_own_atom_eV": {"count": 4, "mean": {"r²SCAN": -0.07, "PBEsol": -0.11, "RPBE": -0.08}, "r²SCAN's_range": [-0.62, 0.84], "r²SCAN's_standard_error": 0.32, "methods'_agreement_beyond_0.05_eV": {"on_each_member's_sign": {"agree": 4, "disagree": 0}, "on_each_pair's_order": {"agree": 6, "disagree": 0}}}}}, "hops": [{"hop": 1, "cell": 1, "between_sites_of": "Ta", "barrier_eV": {"r²SCAN": 1.62, "PBEsol": 1.87, "RPBE": 1.58}, "end_over_start_eV": {"r²SCAN": -0.02, "PBEsol": 0.2, "RPBE": 0.01}, "substitution_energy_eV": {"r²SCAN": 1.41, "PBEsol": 1.27, "RPBE": 1.26}, "binding_to_the_vacancy_eV": {"r²SCAN": 0.09, "PBEsol": 0.09, "RPBE": 0.07}, "activation_over_the_host's_own_atom_eV": {"r²SCAN": -0.36, "PBEsol": -0.38, "RPBE": -0.34}, "barrier_of_the_host's_own_atom_eV": {"r²SCAN": 1.9, "PBEsol": 2.16, "RPBE": 1.85}, "vacancy's_formation_energy_with_no_guest_eV": {"r²SCAN": 2.58, "PBEsol": 2.84, "RPBE": 2.42}, "log10_of_the_hop's_rate_per_s": {"100 °C": {"r²SCAN": -9.0, "PBEsol": -12.4, "RPBE": -8.4, "spread": 4.0}, "400 °C": {"r²SCAN": 1.0, "PBEsol": -0.9, "RPBE": 1.3, "spread": 2.2}}, "in_r²SCAN": {"with_no_vacancy": {"distance_from_the_site_Å": 0.1, "neighbours": {"B": {"count": 10, "shortest_Å": 2.24, "mean_Å": 2.56}, "Ta": {"count": 8, "shortest_Å": 2.95, "mean_Å": 3.1}}, "charge_e": 0.74, "volume_Å³": 14.9, "moment_μB": 0.0}, "at_the_start": {"neighbours": {"B": {"count": 9, "shortest_Å": 2.21, "mean_Å": 2.5}, "Ta": {"count": 7, "shortest_Å": 2.95, "mean_Å": 3.12}}, "charge_e": 0.84, "volume_Å³": 15.1, "moment_μB": 0.0, "atoms_near": "B 1.75 -1.35 0.10; B 1.11 2.03 0.17; B 1.08 -1.24 1.68; B -0.62 -1.39 1.91; B -1.54 -1.86 0.55; B 1.03 -1.79 -1.40; B -0.40 2.26 1.05; B -0.05 0.68 -2.69; B -2.04 1.96 0.53; Ta 2.73 0.52 1.00; Ta -0.68 2.54 -1.35; Ta 0.18 0.62 2.91; B 0.89 -0.74 -2.74; Ta -1.17 -1.89 -1.99; Ta 2.05 1.44 -1.84; B -2.86 -1.24 -0.42; Ta -2.92 0.72 -1.58; Ta 0.35 -3.39 0.67"}, "at_the_top": {"neighbours": {"B": {"count": 8, "shortest_Å": 2.19, "mean_Å": 2.45}, "Ta": {"count": 5, "shortest_Å": 2.77, "mean_Å": 3.1}}, "charge_e": 0.78, "volume_Å³": 16.4, "moment_μB": 0.0, "atoms_near": "B -1.04 1.92 0.08; B -0.59 -2.24 0.19; B 0.64 2.17 0.53; B 0.33 -1.77 1.52; B 1.87 1.42 -0.36; B -1.76 -1.46 -0.77; Ta 1.14 0.21 2.51; B 1.99 -1.56 1.13; B -2.59 1.08 0.15; Ta 0.29 2.17 -1.90; Ta -1.95 0.39 -2.11; B 2.65 -1.75 -0.40; Ta -0.15 -2.18 -2.44; B -2.33 -2.43 0.52; B 0.97 0.34 -3.25; B -0.38 -1.53 3.09; B -2.28 2.50 -0.91; B 2.04 -2.21 -1.95"}, "moving_most_across_the_top": "the guest", "at_the_end": {"neighbours": {"B": {"count": 9, "shortest_Å": 2.25, "mean_Å": 2.34}, "Ta": {"count": 6, "shortest_Å": 3.01, "mean_Å": 3.19}}, "charge_e": 1.02, "volume_Å³": 14.5, "moment_μB": 0.0}, "jump_Å": 3.01, "neighbours_left_behind": 11, "other_atoms_that_moved_over_1_Å": [], "band": [[0.0, 0.0], [0.5, 0.58], [1.1, 1.5], [1.6, 1.08], [1.8, 1.22], [2.1, 1.24], [2.6, 0.59], [3.0, -0.18]], "moved_with_spin": false, "rise_in_the_cell's_pressure_from_start_to_top_GPa": 1.45, "estimated_change_at_a_relaxed_volume_eV": {"barrier": 0.05}}}, {"hop": 2, "cell": 1, "between_sites_of": "Ta", "barrier_eV": {"r²SCAN": 1.61, "PBEsol": 1.6, "RPBE": 1.57}, "end_over_start_eV": {"r²SCAN": -0.22, "PBEsol": -0.21, "RPBE": -0.17}, "substitution_energy_eV": {"r²SCAN": 1.32, "PBEsol": 1.24, "RPBE": 1.21}, "binding_to_the_vacancy_eV": {"r²SCAN": -0.17, "PBEsol": -0.12, "RPBE": -0.14}, "activation_over_the_host's_own_atom_eV": {"r²SCAN": -0.62, "PBEsol": -0.77, "RPBE": -0.61}, "barrier_of_the_host's_own_atom_eV": {"r²SCAN": 2.4, "PBEsol": 2.49, "RPBE": 2.32}, "vacancy's_formation_energy_with_no_guest_eV": {"r²SCAN": 2.21, "PBEsol": 2.64, "RPBE": 2.1}, "log10_of_the_hop's_rate_per_s": {"100 °C": {"r²SCAN": -8.9, "PBEsol": -8.7, "RPBE": -8.4, "spread": 0.5}, "400 °C": {"r²SCAN": 1.1, "PBEsol": 1.2, "RPBE": 1.4, "spread": 0.3}}, "in_r²SCAN": {"with_no_vacancy": {"distance_from_the_site_Å": 0.2, "neighbours": {"B": {"count": 10, "shortest_Å": 2.21, "mean_Å": 2.38}, "Ta": {"count": 6, "shortest_Å": 2.97, "mean_Å": 3.1}}, "charge_e": 1.0, "volume_Å³": 13.3, "moment_μB": 0.0}, "at_the_start": {"neighbours": {"B": {"count": 10, "shortest_Å": 2.19, "mean_Å": 2.4}, "Ta": {"count": 6, "shortest_Å": 2.97, "mean_Å": 3.24}}, "charge_e": 1.09, "volume_Å³": 13.7, "moment_μB": 0.0, "atoms_near": "B 0.78 1.92 0.70; B 1.22 -1.58 -0.96; B -0.08 2.19 -0.65; B 0.59 1.01 2.04; B 0.59 1.22 -1.94; B -0.41 -2.20 -0.80; B 1.87 0.02 -1.60; B 0.08 -0.45 2.52; B -2.54 0.25 0.23; B 2.16 0.94 1.16; B -2.38 -0.83 1.52; Ta -1.93 1.51 -1.68; Ta -0.08 -0.81 -2.87; B -1.07 -1.75 2.18; Ta 0.98 -2.50 1.51; Ta 3.15 -0.92 0.18; Ta -2.54 -1.59 -1.59; B -1.67 -0.39 2.99; B 0.46 3.52 0.20"}, "at_the_top": {"neighbours": {"B": {"count": 9, "shortest_Å": 2.11, "mean_Å": 2.29}, "Ta": {"count": 5, "shortest_Å": 2.9, "mean_Å": 3.31}}, "charge_e": 1.07, "volume_Å³": 14.1, "moment_μB": 0.0, "atoms_near": "B -2.03 -0.10 -0.55; B 1.78 0.48 1.19; B -1.59 -1.41 0.66; B -1.54 1.67 -0.04; B 1.13 -0.97 1.71; B 1.86 1.31 -0.21; B -0.72 -0.87 2.08; B 0.96 1.57 -1.51; B -0.10 -2.19 1.25; Ta -1.00 1.09 -2.49; Ta 0.30 0.95 2.95; B 0.57 -2.61 -1.65; B -1.17 2.39 1.73; B 3.28 0.55 0.31; Ta -2.64 0.46 2.01; B 1.62 0.76 -2.86; B 2.16 -1.92 -1.74; B 1.49 2.98 -0.69; Ta 1.94 -2.94 0.60"}, "moving_most_across_the_top": "the guest", "at_the_end": {"neighbours": {"B": {"count": 10, "shortest_Å": 2.28, "mean_Å": 2.42}, "Ta": {"count": 7, "shortest_Å": 2.95, "mean_Å": 3.13}}, "charge_e": 1.02, "volume_Å³": 13.8, "moment_μB": 0.0}, "jump_Å": 2.9, "neighbours_left_behind": 11, "other_atoms_that_moved_over_1_Å": [], "band": [[0.0, 0.0], [0.4, 0.43], [0.8, 0.98], [1.4, 1.57], [1.9, 0.87], [2.2, 0.87], [2.5, 0.36], [2.9, -0.07]], "moved_with_spin": false, "rise_in_the_cell's_pressure_from_start_to_top_GPa": 0.28, "estimated_change_at_a_relaxed_volume_eV": {"barrier": 0.01}}}, {"hop": 3, "cell": 2, "between_sites_of": "Ta", "barrier_eV": {"r²SCAN": 2.23, "PBEsol": 2.3, "RPBE": 2.15}, "end_over_start_eV": {"r²SCAN": -0.07, "PBEsol": -0.11, "RPBE": -0.05}, "substitution_energy_eV": {"r²SCAN": 1.27, "PBEsol": 1.15, "RPBE": 1.13}, "binding_to_the_vacancy_eV": {"r²SCAN": 0.16, "PBEsol": 0.15, "RPBE": 0.14}, "activation_over_the_host's_own_atom_eV": {"r²SCAN": -0.12, "PBEsol": -0.12, "RPBE": -0.14}, "barrier_of_the_host's_own_atom_eV": {"r²SCAN": 2.2, "PBEsol": 2.27, "RPBE": 2.14}, "vacancy's_formation_energy_with_no_guest_eV": {"r²SCAN": 2.17, "PBEsol": 2.62, "RPBE": 2.06}, "log10_of_the_hop's_rate_per_s": {"100 °C": {"r²SCAN": -17.2, "PBEsol": -18.1, "RPBE": -16.1, "spread": 2.0}, "400 °C": {"r²SCAN": -3.5, "PBEsol": -4.0, "RPBE": -2.9, "spread": 1.1}}, "in_r²SCAN": {"with_no_vacancy": {"distance_from_the_site_Å": 0.1, "neighbours": {"B": {"count": 9, "shortest_Å": 2.14, "mean_Å": 2.38}, "Ta": {"count": 8, "shortest_Å": 2.86, "mean_Å": 3.22}}, "charge_e": 0.89, "volume_Å³": 13.7, "moment_μB": 0.0}, "at_the_start": {"neighbours": {"B": {"count": 9, "shortest_Å": 2.12, "mean_Å": 2.36}, "Ta": {"count": 7, "shortest_Å": 2.93, "mean_Å": 3.26}}, "charge_e": 0.98, "volume_Å³": 14.1, "moment_μB": 0.0, "atoms_near": "B -0.29 0.95 1.87; B -1.65 -0.40 -1.52; B 1.45 1.23 1.35; B -0.03 -2.03 1.16; B -0.93 -0.79 2.01; B 2.02 -0.07 -1.22; B 2.37 0.05 0.50; B 1.06 1.33 -1.86; B -1.39 1.92 0.87; Ta 0.48 -0.91 -2.74; Ta -2.13 -2.09 0.27; B 0.41 2.80 -0.98; Ta 1.55 -0.77 2.53; Ta -1.17 1.79 -2.36; B -1.49 -2.07 -2.09; Ta -2.92 0.48 1.51; B -1.18 3.15 -0.32; B -3.02 0.68 -1.50; B 0.88 1.46 3.03"}, "at_the_top": {"neighbours": {"B": {"count": 8, "shortest_Å": 2.07, "mean_Å": 2.44}, "Ta": {"count": 5, "shortest_Å": 2.61, "mean_Å": 3.12}}, "charge_e": 0.87, "volume_Å³": 15.1, "moment_μB": 0.0, "atoms_near": "B -0.56 -0.73 1.85; B -0.42 -1.72 -1.35; B -1.78 1.08 -0.95; B 1.66 1.44 -0.85; B -1.78 -0.57 -1.55; B 1.87 1.43 0.85; Ta 0.15 0.65 -2.52; B 2.19 0.04 -1.77; Ta -2.62 -0.68 0.81; B -1.33 0.69 2.42; B 0.70 -1.67 2.50; Ta 1.08 0.70 2.88; B 2.85 0.17 1.48; B -0.66 2.34 2.16; Ta -0.88 -2.94 1.11; B 0.75 2.84 -1.47; B 2.26 -1.29 2.09; B 1.06 2.68 1.71; B 0.51 -3.21 -0.87; B -2.12 0.72 -2.75; B 3.24 -1.33 0.61"}, "moving_most_across_the_top": "the guest", "at_the_end": {"neighbours": {"B": {"count": 11, "shortest_Å": 2.25, "mean_Å": 2.44}, "Ta": {"count": 6, "shortest_Å": 2.95, "mean_Å": 3.14}}, "charge_e": 1.05, "volume_Å³": 14.0, "moment_μB": 0.0}, "jump_Å": 2.83, "neighbours_left_behind": 11, "other_atoms_that_moved_over_1_Å": [], "band": [[0.0, 0.0], [0.3, 0.36], [0.9, 1.73], [1.6, 2.2], [2.0, 2.07], [2.5, 1.21], [2.8, 0.28], [2.8, 0.08]], "moved_with_spin": false, "rise_in_the_cell's_pressure_from_start_to_top_GPa": 0.63, "estimated_change_at_a_relaxed_volume_eV": {"barrier": 0.02}}}, {"hop": 4, "cell": 3, "between_sites_of": "Ta", "barrier_eV": {"r²SCAN": 1.64, "PBEsol": 1.54, "RPBE": 1.52}, "end_over_start_eV": {"r²SCAN": -0.57, "PBEsol": -0.63, "RPBE": -0.53}, "substitution_energy_eV": {"r²SCAN": 0.72, "PBEsol": 0.6, "RPBE": 0.6}, "binding_to_the_vacancy_eV": {"r²SCAN": -0.28, "PBEsol": -0.25, "RPBE": -0.28}, "activation_over_the_host's_own_atom_eV": {"r²SCAN": 0.84, "PBEsol": 0.82, "RPBE": 0.78}, "barrier_of_the_host's_own_atom_eV": {"r²SCAN": 1.09, "PBEsol": 0.97, "RPBE": 1.02}, "vacancy's_formation_energy_with_no_guest_eV": {"r²SCAN": 2.67, "PBEsol": 2.96, "RPBE": 2.54}, "log10_of_the_hop's_rate_per_s": {"100 °C": {"r²SCAN": -9.2, "PBEsol": -7.9, "RPBE": -7.7, "spread": 1.5}, "400 °C": {"r²SCAN": 0.9, "PBEsol": 1.6, "RPBE": 1.8, "spread": 0.9}}, "in_r²SCAN": {"with_no_vacancy": {"distance_from_the_site_Å": 0.0, "neighbours": {"B": {"count": 9, "shortest_Å": 2.19, "mean_Å": 2.29}, "Ta": {"count": 7, "shortest_Å": 2.85, "mean_Å": 3.18}}, "charge_e": 1.0, "volume_Å³": 12.9, "moment_μB": 0.0}, "at_the_start": {"neighbours": {"B": {"count": 9, "shortest_Å": 2.2, "mean_Å": 2.3}, "Ta": {"count": 7, "shortest_Å": 3.09, "mean_Å": 3.31}}, "charge_e": 1.07, "volume_Å³": 13.8, "moment_μB": 0.0, "atoms_near": "B -1.18 0.57 1.76; B 2.12 -0.41 -0.59; B -0.64 -1.57 -1.48; B 0.39 1.23 1.88; B -1.80 0.86 -1.15; B -1.41 -1.82 -0.05; B -0.54 1.94 -1.24; B -1.63 -1.02 1.40; B 1.05 -0.99 -1.91; Ta 1.05 -2.86 -0.51; Ta -0.63 0.42 -3.04; Ta 2.63 0.03 1.75; Ta -1.84 2.48 0.67; B 1.40 -2.35 1.75; Ta -0.05 -0.92 3.18; B 3.26 1.12 -0.39; B 1.93 2.24 1.93; B -3.35 1.01 -0.56; B 0.43 2.51 -2.47"}, "at_the_top": {"neighbours": {"B": {"count": 10, "shortest_Å": 2.2, "mean_Å": 2.49}, "Ta": {"count": 6, "shortest_Å": 2.9, "mean_Å": 3.28}}, "charge_e": 1.03, "volume_Å³": 14.6, "moment_μB": 0.0, "atoms_near": "B -0.55 -0.21 2.12; B -1.70 0.86 -1.13; B 1.31 -1.75 -0.41; B 2.34 -0.26 -0.16; B 0.85 0.89 2.11; B -0.39 1.22 -2.11; B -2.50 -0.54 -0.71; B 0.08 -2.14 -1.58; B -1.56 -2.15 -0.92; Ta 1.57 -0.34 -2.41; B -2.08 -0.79 1.87; B 0.86 2.41 1.39; Ta 1.70 -1.38 2.04; B 2.39 1.51 -1.05; Ta -2.81 1.26 0.94; Ta -1.50 -0.74 -2.83; B -0.52 3.30 1.14; B 2.95 -1.97 0.14; Ta 3.01 1.52 1.15"}, "moving_most_across_the_top": "the guest", "at_the_end": {"neighbours": {"B": {"count": 9, "shortest_Å": 2.26, "mean_Å": 2.39}, "Ta": {"count": 7, "shortest_Å": 2.98, "mean_Å": 3.15}}, "charge_e": 0.93, "volume_Å³": 14.0, "moment_μB": 0.0}, "jump_Å": 2.75, "neighbours_left_behind": 10, "other_atoms_that_moved_over_1_Å": [], "band": [[0.0, 0.0], [0.1, 0.05], [0.6, 0.96], [1.0, 1.03], [1.6, 1.7], [2.2, 0.69], [2.5, -0.11], [2.8, -0.44]], "moved_with_spin": false, "rise_in_the_cell's_pressure_from_start_to_top_GPa": -0.55, "estimated_change_at_a_relaxed_volume_eV": {"barrier": -0.03}}}], "run_times": ["r²SCAN relaxations and elastic bands in our DFT code, for a hop into a vacancy, 4 runs (119 atoms): 23 to 34 s each on one H200.", "searches for lower electronic states, and single points in r²SCAN, PBEsol and RPBE, in our DFT code, 7 runs (119 to 120 atoms): 27 to 85 s each on one H200.", "a search for paths on the learned potential PET-MAD-S 1.6, 4 runs (119 atoms): 494 to 645 s each on 4 vCPUs (AMD EPYC).", "r²SCAN relaxations and elastic bands in our DFT code, for a hop into a vacancy, 4 runs (119 atoms): 28 to 34 s each on one H100.", "searches for lower electronic states, and single points in r²SCAN, PBEsol and RPBE, in our DFT code, 8 runs (119 to 120 atoms): 28 to 83 s each on one H100.", "r²SCAN relaxations in our DFT code, of a guest on the host's site, 4 runs (120 atoms): 114 to 295 s each on 8 vCPUs (AMD EPYC, Intel Xeon).", "r²SCAN relaxation of an element's crystal in our DFT code, 2 runs (1 atoms): 9 to 11 s each on 8 vCPUs (AMD EPYC).", "PBEsol relaxation of an element's crystal in our DFT code, 2 runs (1 atoms): 7 to 8 s each on 8 vCPUs (AMD EPYC).", "RPBE relaxation of an element's crystal in our DFT code, 2 runs (1 atoms): 8 to 9 s each on 8 vCPUs (AMD EPYC)."]}